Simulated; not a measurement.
{"formula": "Sr2YF8", "space_group": "P-1", "property": "altermagnetism and spin splitting", "method": {"name": "r²SCAN", "program": "dft", "known_error": "Its classing of a given order agreed with a second analysis for all 137 antiferromagnets in our tests, so it is as sure as the calculated order and structure."}, "notes": ["These values belong to the calculated collinear order, which may well not be the real one, and another order would have others.", "The remaining notes are on the crystal's structure and ground state.", "Where the moments lie on non-metals, the gap in r²SCAN can be far narrower than a hybrid functional's.", "r²SCAN can choose the wrong magnetic order, or give one to a crystal that really has none."], "caution": "The crystal's structure or ground state is in some doubt; see the notes after the results.", "values": {"is_altermagnet": false, "largest_spin_moment_within_a_sphere_μB": 0.54}, "structure": {"cell": {"a": 6.807, "b": 6.942, "c": 7.457, "alpha": 64.7, "beta": 82.29, "gamma": 71.5}, "sites": [["Sr", "2i", 0.0058, 0.6349, 0.6804], ["Sr", "2i", 0.4777, 0.7851, 0.3529], ["Y", "1a", 0, 0, 0], ["Y", "1e", 0.5, 0.5, 0], ["F", "2i", 0.0724, 0.9862, 0.2873], ["F", "2i", 0.1445, 0.6145, 0.0004], ["F", "2i", 0.1812, 0.2294, 0.814], ["F", "2i", 0.2234, 0.5234, 0.4263], ["F", "2i", 0.2986, 0.0649, 0.5147], ["F", "2i", 0.3633, 0.8211, 0.0409], ["F", "2i", 0.3734, 0.2035, 0.2293], ["F", "2i", 0.3848, 0.5773, 0.7049]], "relaxed_in": "r²SCAN", "starting_structure": "a calculated one from the Alexandria database"}, "ground_state": {"method": "r²SCAN", "program": "dft", "energy_above_hull_meV_per_atom": 79, "magnetic_order": "antiferromagnetic", "kind_of_order_is_decided_in_this_method": false}, "notes_on_the_results": {"notes": ["In the calculated order, spins are parallel out to 4.03 Å, and opposed in all of the F5–F5 pairs at 4.49 Å and in all of the F7–F7 pairs at 4.74 Å. An element's sites are numbered as they come in the structure. The real crystal's pattern can be another.", "It isn't an altermagnet, since a translation takes one spin's atoms to the other's, which makes the two spins' bands the same at every k-point. None of the orders that were searched is one.", "The remaining notes are on the crystal's structure and ground state.", "The crystal's relaxation began in space group C2/m with 11 atoms in the primitive cell, and didn't keep that symmetry.", "Against the structure on which the magnetic orders were first compared, the lowest one's relaxation strains the crystal by up to 4.1% and shifts atoms by up to 0.37 Å."]}}